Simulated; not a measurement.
{"formula": "AgGaSiSe4", "space_group": "I-4", "property": "doping limits", "method": {"name": "r²SCAN+rVV10 supercells of the charged native defects, at one k-point, corrected for their size, and set against HSE06's band edges", "program": "VASP 6.6.1, with our DFT code for the band edges and the permittivity, and pydefect 0.10.1 for the correction", "known_error": "Where two crystals' limits differed by 0.75 eV or more, the one with the lower value had reached the higher measured carrier density in 26 of 26 p-type pairs, mostly against three oxides, and 36 of 47 n-type ones, and in wide gaps the limits can be too hopeful by 0.7 eV or more."}, "notes": ["A limit is the Fermi level at which the first of these native defects costs nothing, and says nothing of whether a dopant dissolves or is shallow.", "The remaining notes are on the crystal's structure and ground state.", "r²SCAN+rVV10 puts Cu's and Ag's filled d levels too high, so such a compound's gap is typically 0.6 to 1.1 eV too narrow, and can close."], "values": {"host_band_gap_eV": 2.64, "p_type_limit_above_valence_band_eV": 0.21, "n_type_limit_below_conduction_band_eV": 1.17, "growth_for_these_limits": "the best for each doping"}, "structure": {"cell": {"a": 5.749, "c": 10.253}, "sites": [["Ag", "2a", 0, 0, 0], ["Ga", "2c", 0, 0.5, 0.25], ["Si", "2b", 0, 0, 0.5], ["Se", "8g", 0.2146, 0.2336, 0.6346]], "relaxed_in": "r²SCAN+rVV10", "starting_structure": "a guess, made by putting other elements into a structure that a learned potential had relaxed, and scaling its cell"}, "ground_state": {"method": "r²SCAN+rVV10", "program": "our DFT code", "energy_above_hull_meV_per_atom": 0, "magnetic_order": "none"}, "notes_on_the_results": {"notes": ["The limits are from vacancies of Ag, Ga, Si and Se; the vacancy of a whole SiSe₄ ion; interstitial Ag, Ga, Si and Se; the antisites Se on Ag, Se on Ga, Se on Si, Ag on Se, Ga on Se, Ga on Ag, Si on Ag, Si on Ga, Ag on Ga, Ga on Si and Si on Se. Net charges are in brackets, with any spin. With its electrons paired, each is taken at its usual charges, or, if it has none, at growing charges of both signs, up to one that is too great for it, and beyond 4 only as far as its ions' full charges lead. Unpaired electrons are tried where one of those states has a level for them. A listed state needn't be the defect's stable one anywhere in the gap, and at a high charge may include carriers that the host traps beside it. No molecular ion was calculated as an interstitial. The supercell has 56 atoms, and its images lie 11.5 Å apart. There, at one mean-value k-point, away from Γ, VASP relaxed 70 defect structures with PBEsol, and then, with r²SCAN+rVV10, each defect's best at each charge that it held. A relaxation stops, often at its first step in the second functional, once it is predicted to gain under 4 meV more in the first or 8 meV in the second, and that gain is counted. One that runs out of steps may have up to 50 meV left. The size correction (after Kumagai and Oba) uses a static permittivity of 9.3 to 10.0 by axis.", "Aligned by the mean electrostatic potential, HSE06's valence-band top lies 0.38 eV below r²SCAN+rVV10's, and its conduction-band bottom 0.24 eV above r²SCAN+rVV10's, whose gap is 2.02 eV with the supercell's settings. The chemical potentials are bounded by the crystal's competing phases, calculated in our DFT code with r²SCAN+rVV10 at 0 K. Any lower form of its own formula is ignored.", "p-type limit: 0.21 eV, counted from the valence-band top into the gap. With the Fermi level there, interstitial Ag (+) and Si on Ga (+) cost nothing. This is in the growth that favours p-type doping most, with chemical potentials, counted from the elements at 0 K, of −0.38 eV for Ag, −1.74 eV for Ga, −1.52 eV for Si and 0.00 eV for Se, in equilibrium with elemental Se and solid Ga₂Se₃ from the Materials Project.", "In that growth, with the Fermi level at the valence-band top, the formation energies, in the order in which the donors would pin it, are −0.21 eV for interstitial Ag (+), −0.21 eV for Si on Ga (+), −0.29 eV for Ga on Ag (2+), 0.30 eV for interstitial Ga (3+), 0.99 eV for Si on Ag (3+), 1.91 eV for interstitial Si (4+), 1.01 eV for Se on Ag (2+, spin 1/2), 1.82 eV for Se on Ag (3+), 1.29 eV for interstitial Ga (2+, spin 1/2), 0.65 eV for Se on Ag (+), 1.42 eV for the Se vacancy (2+), 2.17 eV for interstitial Si (3+, spin 1/2), 1.45 eV for Si on Ag (2+, spin 1/2), 1.67 eV for Se on Si (2+), 0.89 eV for Se on Ga (+), 2.76 eV for Ga on Se (3+), 4.02 eV for the SiSe₄ vacancy (4+), 1.01 eV for Ga on Ag (+, spin 1/2), 1.40 eV for Se on Si (+, spin 1/2), 3.10 eV for Ga on Se (2+, spin 1/2), 5.13 eV for the SiSe₄ vacancy (3+, spin 1/2), 1.72 eV for Ag on Se (+), 2.27 eV for interstitial Ga (+), 2.46 eV for the Se vacancy (+, spin 1/2) and 3.01 eV for Ga on Se (+). Where a defect costs more at a greater charge, by these energies it never takes that charge with the Fermi level in the gap. Interstitial Ag (+) has 4 Se at 2.59 Å.", "n-type limit: 1.17 eV, counted from the conduction-band bottom into the gap. With the Fermi level there, the Ag vacancy (−) and Ga on Si (−) cost nothing. This is in the growth that favours n-type doping most, with chemical potentials, counted from the elements at 0 K, of 0.00 eV for Ag, −1.12 eV for Ga, −0.64 eV for Si and −0.47 eV for Se, in equilibrium with elemental Ag and solid Ag₈SiSe₆ from Alexandria.", "In that growth, with the Fermi level at the conduction-band bottom, the formation energies, in the order in which the acceptors would pin it, are −1.17 eV for the Ag vacancy (−), −1.17 eV for Ga on Si (−), −1.77 eV for Ag on Ga (2−), −1.59 eV for the Ga vacancy (3−), −0.39 eV for Ag on Ga (−, spin 1/2), −1.13 eV for Ga on Si (3−), −0.04 eV for the Ga vacancy (2−, spin 1/2), −0.04 eV for the Se vacancy (2−), −0.06 eV for the Si vacancy (4−), 0.15 eV for the Si vacancy (3−, spin 1/2), 0.70 eV for Ag on Se (3−), 1.76 eV for Ga on Se (3−), 0.61 eV for the Se vacancy (−, spin 1/2), 1.35 eV for interstitial Se (2−), 1.46 eV for Si on Se (2−), 0.85 eV for Ag on Se (−), 2.07 eV for Ga on Se (2−, spin 1/2), 1.79 eV for Si on Se (−, spin 1/2), 2.13 eV for interstitial Se (−, spin 1/2) and 2.13 eV for Ga on Se (−). Where a defect costs more at a greater charge, by these energies it never takes that charge with the Fermi level in the gap. Around the Ag vacancy (−), its 4 nearest Se (at first 2.63 Å away) move about 0.2 Å inwards.", "HSE06 often falls short in a gap this wide. DD-RSH-CAM, a hybrid whose exact exchange follows the crystal's screening in r²SCAN, puts the band edges 3.1 eV apart, by our DFT code and without spin–orbit coupling. With its edges in place of HSE06's, the same defects would give a p-type limit of 0.40 eV and an n-type limit of 1.43 eV. In our tests on four oxides and nitrides, published n-type limits lay within about 0.2 eV of DD-RSH-CAM's, and three p-type ones between the two hybrids'.", "Se on Ga (3+), Se on Ga (2+), Ag on Se (3+), Ag on Se (2+), Ga on Se (5+) and Ga on Se (4+) are left out, since each doesn't hold that charge here, and takes electrons from the valence band or from distant atoms. Ag on Se (2−) and Ga on Si (2−) are left out, since each doesn't hold that charge here, and gives electrons to the conduction band or to distant atoms. Whether a defect holds a charge was tested only in PBEsol or r²SCAN, so a state that is left out might be held with the Fermi level between r²SCAN's band edge and HSE06's. The p-type limit lies beyond r²SCAN's own band edge, so such a state could pin the Fermi level sooner. A hole or an electron in a wide orbital that is made of a band's own states is taken to move with that band's edge from r²SCAN to HSE06. The formation energies above include that change, which is 0.77 eV for Se on Ag (3+), 0.38 eV for Se on Ag (2+, spin 1/2), 0.77 eV for Se on Si (2+), 0.38 eV for Se on Si (+, spin 1/2) and 0.38 eV for the Ga vacancy (2−, spin 1/2)."]}, "run_times": {"this_property": ["Our DFT code, r²SCAN single point, 2 runs (7 atoms): 9 s (4×4×4 k-mesh) and 13 s (245 k-points) on 4 vCPUs (AMD EPYC).", "Our DFT code, r²SCAN single point with band energies, 2 runs (7 atoms, 4×4×4 k-mesh): 8 s (bands at 13 k-points) and 14 s (bands at 63 k-points) on 4 vCPUs (AMD EPYC).", "Our DFT code, HSE06 single point with band energies (7 atoms, 4×4×4 k-mesh, bands at 3 k-points): 2.2 min on 16 vCPUs (Intel Xeon).", "Our DFT code, r²SCAN single point with band energies (7 atoms, 5×5×5 k-mesh, bands at 4 k-points): 14 s on 4 vCPUs (Intel Xeon).", "Our DFT code, r²SCAN DFPT Γ-point phonons, permittivity and Born charges with their ground state (7 atoms, 5×5×5 k-mesh, further k-points of its own for the field's response): 51 s on 16 vCPUs (Intel Xeon).", "pydefect, finite-size charge corrections, 115 runs: 1 to 4 s each on 4 vCPUs, summing to 4.0 min.", "Our DFT code, r²SCAN DFPT permittivity and Born charges with their ground state (7 atoms, 5×5×5 k-mesh, further k-points of its own for the field's response): 17 s on 16 vCPUs (AMD EPYC).", "Our DFT code, RPA@r²SCAN dielectric matrix at one q-point with its ground state (7 atoms, 4 k-points, 707 empty bands, 150 eV screening cutoff): 12 s on 16 vCPUs (Intel Xeon).", "Our DFT code, DD-RSH-CAM single point (7 atoms, 4×4×4 k-mesh): 19 s on 16 vCPUs (AMD EPYC).", "Our DFT code, DD-RSH-CAM's screened stand-in single point with band energies (7 atoms, 4×4×4 k-mesh, bands at 3 k-points): 34 s on 16 vCPUs (AMD EPYC).", "Its runs, timed or not, include those on the perfect crystal, and any on an element, but not those behind its hull of competing phases."]}}